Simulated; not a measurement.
{"formula": "Cu7AgAu4", "space_group": "C2/m", "property": "Bader charges", "method": {"name": "r²SCAN, with Bader's analysis of the density", "program": "our DFT code", "known_error": "In our tests on over 100 crystals, our DFT code's and VASP's mean charges of an element differed by 0.01 e in the median, and by about 0.3 e at most, in perchlorates, where our DFT code's match a calculation with all the electrons."}, "notes": ["Sites are numbered by element in the order of the structure's list, and are given only where an element's atoms differ by 0.05 e or more.", "A Bader charge is not an oxidation state: in a salt it's usually smaller, and in an alloy it also counts how the atoms share the space.", "Our own script averages the atoms' charges, and gives any maximum of the density on a bond between two like atoms of a non-metal or metalloid to those atoms.", "Electrons between the atoms, as in an electride, count as an atom's unless the density has a maximum there.", "The values leave out spin–orbit coupling."], "structure": {"cell": {"a": 16.986, "b": 3.918, "c": 5.382, "beta": 103.94}, "sites": [["Cu", "2a", 0, 0, 0], ["Cu", "4i", 0.2325, 0, 0.8411], ["Cu", "4i", 0.2989, 0, 0.4738], ["Cu", "4i", 0.4412, 0, 0.7251], ["Ag", "2c", 0, 0, 0.5], ["Au", "4i", 0.1544, 0, 0.2048], ["Au", "4i", 0.3984, 0, 0.1862]], "relaxed_in": "r²SCAN", "starting_structure": "a calculated one from the Alexandria database"}, "values": {"mean_charges_e": {"Cu": 0.21, "Ag": 0.09, "Au": -0.4}, "charges_of_unlike_sites_e": {"Cu1": 0.21, "Cu2": 0.25, "Cu3": 0.18, "Cu4": 0.22, "Au1": -0.44, "Au2": -0.35}, "mean_basin_volumes_Å3": {"Cu": 11.5, "Ag": 16.4, "Au": 19.2}}, "ground_state": {"method": "r²SCAN", "program": "our DFT code", "energy_above_hull_meV_per_atom": 90, "magnetic_order": "none"}, "run_times": {"this_property": ["Our DFT code, r²SCAN single point with Bader charges (12 atoms, 560 k-points): 33 s on 16 vCPUs (Intel Xeon)."]}}